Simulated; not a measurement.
{"formula": "ScCr2VO6", "space_group": "R3", "property": "magnetic ground state among collinear orders", "method": {"name": "r²SCAN+U (U = 1 eV on Cr and 1 eV on V)", "program": "dft", "known_error": "On oxides and halides with a U in our tests, it told rightly whether a magnet has a net moment or is an antiferromagnet in 158 of 184, missed measured ordered moments by 0.3 μB on average, and gave an order to 10 of 11 that really have none. Its competing phases and elements may have used one too. Put on one zero, their energies agreed within 0.13 meV per atom in nine of ten, but about one magnetic run in fifty ended in another state."}, "notes": ["The moments are spins alone, and a site's is that within a sphere whose radius is about 0.4 of its atom's shortest bond.", "A label such as Cr1 counts that element's sites, in the structure's order.", "In our tests on oxides, the gap in r²SCAN with a U missed measured ones by 0.5 eV on average, and was about as often too wide as too narrow."], "caution": "Some of these results are doubtful; see the notes after them.", "values": {"magnetic_order": "ferrimagnetic", "kind_of_order_is_decided_in_this_method": true, "net_moment_μB_per_formula_unit": 2.0, "magnetisation_T": 0.23, "site_moments_μB": {"Cr1": -2.37, "Cr2": 2.41, "V": 1.53}, "list_of_orders": [{"order": "the ground state's order (spins opposed in none of the Cr2–V pairs at 2.78 Å, all of the Cr1–V pairs at 2.98 Å, none of the Cr2–V pairs at 3.45 Å, all of the Cr1–Cr2 pairs at 3.69 Å and all at 3.76 Å)", "energy_meV_per_magnetic_atom": -11.8}, {"order": "spins opposed in all of the Cr2–V pairs at 2.78 Å, all of the Cr1–V pairs at 2.98 Å, none of the Cr2–V pairs at 3.45 Å, all of the Cr1–Cr2 pairs at 3.69 Å and none at 3.76 Å", "energy_meV_per_magnetic_atom": -10.6}, {"order": "spins opposed in all of the Cr2–V pairs at 2.78 Å, 2/3 of the Cr1–V pairs at 2.98 Å, 1/3 of the Cr2–V pairs at 3.45 Å, 1/3 of the Cr1–Cr2 pairs at 3.69 Å and 1/3 at 3.76 Å", "energy_meV_per_magnetic_atom": -5.0}, {"order": "Cr opposed to V (spins opposed in all of the Cr2–V pairs at 2.78 Å, all of the Cr1–V pairs at 2.98 Å, all of the Cr2–V pairs at 3.45 Å, none of the Cr1–Cr2 pairs at 3.69 Å and none at 3.76 Å)", "energy_meV_per_magnetic_atom": -1.1}, {"order": "parallel spins", "energy_meV_per_magnetic_atom": 0}]}, "structure": {"cell": {"a": 5.085, "c": 13.76}, "sites": [["Sc", "3a", 0, 0, 0], ["Cr", "3a", 0, 0, 0.2044], ["Cr", "3a", 0, 0, 0.7087], ["V", "3a", 0, 0, 0.5074], ["O", "9b", 0.031, 0.353, 0.7785], ["O", "9b", 0.0475, 0.6888, 0.2761]], "relaxed_in": "r²SCAN+U (U = 1 eV on Cr and 1 eV on V)", "starting_structure": "a calculated one from the Alexandria database"}, "ground_state": {"method": "r²SCAN+U", "program": "dft", "energy_above_hull_meV_per_atom": 32}, "notes_on_the_results": {"notes": ["By their coarse meshes of k-points, the list's energies can be several meV off.", "Spins are parallel out to 2.77 Å, and opposed in all of the Cr1–V pairs at 2.97 Å and in none of the Cr2–V pairs at 3.45 Å.", "This is the lowest state found from 17 collinear starts. The list's distances and energies, per Cr or V atom, are from rougher runs with fewer k-points, on the structure relaxed from parallel spins. With the two compared states relaxed and with the full k-points, this state lies 14.6 meV per Cr or V atom below parallel spins. The list leaves out further states, from −4.6 up.", "The electrons with a U may settle in several states, and this is the lowest that a search found in this cell."]}}